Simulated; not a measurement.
{"formula": "B", "space_group": "Pnnm", "property": "Seebeck coefficient against doping and temperature", "of": {"carriers": "holes"}, "method": {"name": "Boltzmann equation at a constant relaxation time, on r²SCAN's bands with spin–orbit coupling", "program": "The DFT code and BoltzTraP2 26.3.1"}, "notes": ["BoltzTraP2 interpolated the bands from 475 k-points that symmetry leaves distinct, and misses further points near the edges by about 1 meV.", "Each mass is that of one parabolic band with as many holes and the same conductivity or Seebeck coefficient.", "The values without an axis are for grains of all orientations side by side.", "While one sign of carrier conducts, the coefficient depends on how the relaxation time changes with energy, and not on its length. The second set of values has scattering in proportion to the density of states, which in doped crystals missed measurements by more, nearly always falling short, and sometimes had the wrong sign.", "Doping only moves the Fermi level in the static crystal's bands, which is crude at 10²¹ per cm³. Phonon drag and polarons are left out, and whether the crystal can be so doped or so heated isn't calculated.", "The remaining notes are on the crystal's structure and ground state.", "A real form can lie above another if it is made at high pressure or temperature. DFT can also misrank two forms, as r²SCAN puts rutile above anatase, and hcp Co above bcc.", "The gap in r²SCAN is typically 20 to 30% too narrow, by our tests."], "caution": "Some of these results are doubtful; see the notes after them.", "structure": {"cell": {"a": 5.032, "b": 5.6, "c": 6.935}, "sites": [["B", "4g", 0.1479, 0.2292, 0], ["B", "4g", 0.3302, 0.9807, 0], ["B", "4g", 0.3357, 0.4924, 0], ["B", "8h", 0.1531, 0.4072, 0.2081], ["B", "8h", 0.1606, 0.7192, 0.1253]], "relaxed_in": "r²SCAN", "starting_structure": "a calculated one from the Materials Project"}, "values": {"net_doping_per_cm3": [1e+18, 1e+19, 1e+20, 1e+21], "seebeck_coefficient_microvolt_per_K": {"300 K": [564, 367, 180, 58], "600 K": [665, 468, 275, 123], "900 K": [734, 536, 341, 170]}, "seebeck_coefficient_with_scattering_by_density_of_states_microvolt_per_K": {"300 K": [507, 311, 127, 27], "600 K": [599, 401, 209, 66], "900 K": [660, 463, 269, 108]}, "seebeck_coefficient_by_axis_microvolt_per_K": {"a": {"300 K": [572, 375, 190, 55], "600 K": [669, 471, 277, 107], "900 K": [723, 525, 329, 148]}, "b": {"300 K": [577, 380, 200, 76], "600 K": [695, 497, 305, 138], "900 K": [759, 561, 365, 184]}, "c": {"300 K": [558, 360, 170, 52], "600 K": [654, 456, 264, 127], "900 K": [730, 533, 338, 176]}}, "conductivity_over_relaxation_time_1e18_per_ohm_m_s": {"300 K": [0.045, 0.44, 4.2, 29], "600 K": [0.036, 0.36, 3.5, 28], "900 K": [0.031, 0.31, 3.1, 28]}, "conductivity_over_relaxation_time_by_axis_1e18_per_ohm_m_s": {"a": {"300 K": [0.036, 0.36, 3.5, 29], "600 K": [0.031, 0.31, 3.1, 26], "900 K": [0.027, 0.27, 2.6, 23]}, "b": {"300 K": [0.019, 0.19, 1.8, 18], "600 K": [0.018, 0.18, 1.8, 18], "900 K": [0.018, 0.18, 1.8, 18]}, "c": {"300 K": [0.079, 0.78, 7.3, 39], "600 K": [0.058, 0.58, 5.5, 41], "900 K": [0.049, 0.49, 4.8, 42]}}, "undoped_seebeck_coefficient_microvolt_per_K": {"900 K": -203}, "undoped_seebeck_coefficient_with_scattering_by_density_of_states_microvolt_per_K": {"900 K": -301}, "undoped_seebeck_coefficient_by_axis_microvolt_per_K": {"a": {"900 K": 420}, "b": {"900 K": -135}, "c": {"900 K": -384}}, "undoped_conductivity_over_relaxation_time_1e18_per_ohm_m_s": {"900 K": 0.00089}, "undoped_conductivity_over_relaxation_time_by_axis_1e18_per_ohm_m_s": {"a": {"900 K": 0.00045}, "b": {"900 K": 0.00048}, "c": {"900 K": 0.0017}}, "undoped_carriers_of_each_sign_per_cm3": {"900 K": 1.1e+16}, "fermi_level_below_the_valence_band_top_eV": {"300 K": [-0.11, -0.05, 0.02, 0.16], "600 K": [-0.28, -0.16, -0.03, 0.15], "900 K": [-0.47, -0.29, -0.11, 0.12]}, "conductivity_mass_in_electron_masses": {"300 K": [0.63, 0.63, 0.67, 0.99], "600 K": [0.78, 0.79, 0.81, 0.99], "900 K": [0.9, 0.9, 0.91, 1.0]}, "seebeck_mass_in_electron_masses": {"300 K": [1.7, 1.7, 1.7, 2.0], "600 K": [1.9, 1.9, 1.9, 2.3], "900 K": [2.1, 2.2, 2.2, 2.4]}, "highest_power_factor_over_relaxation_time_1e10_W_per_m_K2_s": {"300 K": 14, "600 K": 43, "900 K": 80}, "doping_at_that_power_factor_per_cm3": {"300 K": 2e+20, "600 K": 1e+21, "900 K": 1e+21}, "seebeck_coefficient_at_that_power_factor_microvolt_per_K": {"300 K": 147, "600 K": 123, "900 K": 170}, "gap_of_these_bands_eV": 1.61}, "ground_state": {"method": "r²SCAN", "program": "dft", "energy_above_hull_meV_per_atom": 29, "magnetic_order": "none"}, "notes_on_the_results": {"notes": ["The bands have a gap of 1.61 eV, against a gap of 1.61 eV without spin–orbit coupling.", "Within 0.3 eV of their top, the valence bands have maxima at a point near k = (0, 0.15, 0.37) (4 valleys), at Γ (one valley, 0.09 eV lower), at a point near k = (0, 0, 0.25) (2 valleys, 0.24 eV lower) and at the zone-boundary point k = (0.5, 0, 0.5) (one valley, shared by 2 bands, 0.24 eV lower). Here k is in the reciprocal axes of the conventional cell. Valleys with a barrier of under 15 meV between them count as one.", "The undoped values hang on the gap, and the coefficient above all on the assumption that electrons and holes have the same relaxation time. At 900 K they hold only for a perfect crystal, since a real one's defects can outnumber so few carriers. At 900 K the coefficient can be tens of μV/K off, since the sums count no state over 18 kT from the Fermi level. At 300 and 600 K the gap is too wide for the sums to give them.", "The highest power factor is sought among the dopings of 10¹⁷ to 10²¹ per cm³ that give the coefficient the carriers' own sign, and leave the Fermi level within 0.5 eV of the gap. At 600 and 900 K it is still rising at one of those limits.", "The remaining notes are on the crystal's structure and ground state.", "Another structure of this formula, a measured one (COD 9017847) in space group R-3m, lies 29 meV per atom below the crystal."], "on_the_method": {"known_error": "In our only tests with gaps over 1 eV in r²SCAN, on three oxides and TiCoSb, whose gaps reach 2.2 eV, it fell short of all 14 measured coefficients, typically by a third."}}, "run_times": {"this_property": ["r²SCAN+SOC single point with band energies, 4 runs (28 atoms, 48 k-points): from 10 s (bands at 27 k-points) to 40 s (bands at 255 k-points) on 16 vCPUs (AMD EPYC), summing to 95 s.", "BoltzTraP2, band interpolation and Boltzmann transport (28 atoms, 8 bands, 475 irreducible k-points): 21 s on 4 vCPUs (AMD EPYC).", "BoltzTraP2, band interpolation and search for valleys (28 atoms, 8 bands, 475 irreducible k-points): 18 s on 4 vCPUs (AMD EPYC).", "Together these used 28 vCPU-minutes."]}}